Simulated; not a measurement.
{"formula": "C16H26Cu2N4O12", "space_group": "P-1", "property": "magnetic ground state among collinear orders", "method": {"name": "r²SCAN+rVV10", "program": "dft", "known_error": "On insulators without a U in our tests, it told rightly whether a magnet has a net moment or is an antiferromagnet in 124 of 135, missed measured ordered moments by 0.4 μB on average, and gave an order to 9 of 22 that really have none. Its competing phases and elements may have used one too. Put on one zero, their energies agreed within 0.13 meV per atom in nine of ten, but about one magnetic run in fifty ended in another state."}, "notes": ["The moments are spins alone, and a site's is that within a sphere whose radius is about 0.4 of its atom's shortest bond.", "A label such as O1 counts that element's sites, in the structure's order.", "r²SCAN binds monovalent Cu in oxides too weakly against divalent Cu and the metal, by about 0.1 eV for each Cu atom in our test against measurement. So it makes Cu₂O unstable against CuO and Cu, though the real one is stable.", "Without a U, the gap in r²SCAN+rVV10 of a compound with moments on an open d shell can be several times too narrow."], "caution": "Some of these results are doubtful; see the notes after them.", "values": {"magnetic_order": "antiferromagnetic", "kind_of_order_is_decided_in_this_method": true, "net_moment_μB_per_formula_unit": 0.0, "site_moments_μB": {"Cu": [0.67, -0.67], "O1": [0.05, -0.05], "O2": [0.05, -0.05], "O3": [0.06, -0.06], "O5": [0.05, -0.05]}, "list_of_orders": [{"order": "spins opposed in all of the Cu–Cu pairs at 2.53 Å, none at 5.90 Å, none at 7.16 Å and none at 8.73 Å", "energy_meV_per_magnetic_atom": -22}, {"order": "spins opposed in all of the Cu–Cu pairs at 2.53 Å, none at 5.90 Å, all at 7.16 Å and none at 8.73 Å", "energy_meV_per_magnetic_atom": -22}, {"order": "spins opposed in all of the Cu–Cu pairs at 2.53 Å, none at 5.90 Å, all at 7.16 Å and all at 8.73 Å", "energy_meV_per_magnetic_atom": -22}, {"order": "spins opposed in all of the Cu–Cu pairs at 2.53 Å, none at 5.90 Å, none at 7.16 Å and all at 8.73 Å", "energy_meV_per_magnetic_atom": -22}, {"order": "the ground state's order (spins opposed in all of the Cu–Cu pairs at 2.53 Å, all at 5.90 Å, all at 7.16 Å and all at 8.73 Å)", "energy_meV_per_magnetic_atom": -22}, {"order": "parallel spins", "energy_meV_per_magnetic_atom": 0}]}, "structure": {"cell": {"a": 7.106, "b": 7.856, "c": 10.83, "alpha": 77.81, "beta": 81.44, "gamma": 64.7}, "sites": [["N", "2i", 0.1314, 0.0824, 0.3478], ["N", "2i", 0.2423, 1.0107, 0.2463], ["H", "2i", 0.0141, 0.5811, 0.8502], ["H", "2i", 0.0254, 0.505, 0.7036], ["H", "2i", 0.1273, 0.1414, 0.5211], ["H", "2i", 0.1762, 0.6547, 0.3335], ["H", "2i", 0.253, 0.4298, 0.7861], ["H", "2i", 0.2551, 0.7346, 0.6711], ["H", "2i", 0.2895, 0.6613, 0.5422], ["H", "2i", 0.271, 0.1346, 0.6706], ["H", "2i", 0.3214, 0.3871, 0.071], ["H", "2i", 0.3763, 0.4934, 0.3935], ["H", "2i", 0.4017, 0.3192, 0.2295], ["H", "2i", 0.4525, 0.5024, 0.1284], ["H", "2i", 0.4751, 0.1161, 0.8462], ["Cu", "2i", 0.0829, 1.0101, 0.0927], ["C", "2i", 0.052, 0.2932, 0.8708], ["C", "2i", 0.0863, 0.463, 0.7968], ["C", "2i", 0.2305, 0.0788, 0.4432], ["C", "2i", 0.3511, 0.775, 0.9125], ["C", "2i", 0.4493, 0.9358, 0.2412], ["C", "2i", 0.4489, 1.0011, 0.4455], ["C", "2i", 0.4414, 0.3672, 0.1312], ["C", "2i", 0.4395, 0.0731, 0.6608], ["O", "2i", 0.0327, 0.7831, 0.1828], ["O", "2i", 0.1122, 0.2339, 0.9818], ["O", "2i", 0.1976, 0.8223, 0.847], ["O", "2i", 0.2332, 0.5825, 0.4138], ["O", "2i", 0.3423, 0.8372, 0.0127], ["O", "2i", 0.3613, 0.6736, 0.6082]], "relaxed_in": "r²SCAN+rVV10", "starting_structure": "a measured one from the Crystallography Open Database"}, "ground_state": {"method": "r²SCAN+rVV10", "program": "dft", "energy_above_hull_meV_per_atom": 198}, "notes_on_the_results": {"notes": ["By their coarse meshes of k-points, the list's energies can be several meV off.", "Its volume ends 8% smaller than in the measured structure from which it began. The calculation leaves out thermal and zero-point expansion.", "Spins are opposed in all of the Cu–Cu pairs at 2.54 Å. The spins form alternating (111) layers, 2.2 to 3.7 Å apart.", "This is the lowest state found from 17 collinear starts. The list's distances and energies, per Cu, are from rougher runs with fewer k-points, on the structure relaxed from parallel spins. With the two compared states relaxed and with the full k-points, this state lies 23 meV per Cu below parallel spins. The list leaves out further states, from −22 up."]}}